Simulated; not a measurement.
{"formula": "CeB6", "space_group": "Pm-3m", "property": "relaxed structure and ground state", "method": {"name": "vdW-DF2", "program": "VASP 6.6.1", "in_general": "The crystal is relaxed with density functional theory in VASP, a plane-wave PAW code, using vdW-DF2, a nonlocal van der Waals functional, with spin. DFT starts from a learned potential's guess (PET-MAD or PET-OMat) where that lies near the starting structure, and from the starting structure too where the guess goes far. A few collinear magnetic orders are tried wherever a moment survives, and the relaxation keeps the starting symmetry unless such an order lowers it. All this is at 0 K, for perfectly ordered crystals, without zero-point energy, spin–orbit coupling or a Hubbard U. VASP gives the energies, forces and stresses, and our own optimiser moves the atoms and the cell, with the stress corrected for the finite cutoff.", "caveats": ["A partly filled f shell can have several states, which VASP didn't search, so this one may not be the lowest. We haven't tested this functional against measurements on such crystals."]}, "notes": ["Ce's 4f electrons are in the valence. Functionals often place such levels poorly, and we haven't tested vdW-DF2 on them.", "A partly filled f shell can have several states, which VASP didn't search, so this one may not be the lowest. We haven't tested this functional against measurements on such crystals."], "caution": "Some of these results are doubtful; see the notes after them.", "values": {"volume_Å3_per_atom": 10.34, "density_g_per_cm3": 4.7, "formation_energy_eV_per_atom": -0.542, "band_gap_eV": 0.0, "magnetic_order": "antiferromagnetic", "net_spin_moment_μB_per_formula_unit": 0.0, "largest_atomic_spin_moment_μB": 0.99}, "structure": {"cell": {"a": 4.168}, "sites": [["Ce", "1a", 0, 0, 0], ["B", "6f", 0.1995, 0.5, 0.5]], "relaxed_in": "vdW-DF2", "starting_structure": "a measured one from the Crystallography Open Database", "before_relaxation": {"space_group": "Pm-3m", "cell": {"a": 4.141}, "sites": [["Ce", "1a", 0, 0, 0], ["B", "6f", 0.2011, 0.5, 0.5]]}}, "measured": ["Measured at 298 K: a = 4.141 Å (Tanaka and Ōnuki, Acta Crystallographica B, 2002; COD 2103136). The relaxed volume is 2.0% larger. In the measured cell, the relaxed fractional coordinates put every atom within 0.01 Å of its measured place."], "notes_on_the_results": {"notes": ["Relaxed CeB₆: space group Pm-3m, 7 atoms in the primitive cell, 10.34 Å³ per atom, 4.70 g/cm³", "Neighbours: Ce has 24 B at 3.06 Å. B has 5 B (1 at 1.66 and 4 at 1.77 Å) and 4 Ce at 3.06 Å.", "Formation energy: −0.542 eV per atom, from fcc Ce (space group Fm-3m) and α-rhombohedral B (space group R-3m).", "Magnetism: undecided, since the states that were compared may fill their orbitals differently. The results here are for the one that ends lowest, which is antiferromagnetic, with no net moment. Spins are opposed in 1/3 of the Ce–Ce pairs at 4.17 Å and in 2/3 at 5.89 Å. The spins form alternating (100) layers, 4.2 Å apart. The moments within atomic spheres, whose radii are about 0.4 of each atom's shortest bond and so grow with it, are Ce ±0.99 μB.", "This is the lowest state found from five collinear starts. On the structure relaxed from parallel spins, rougher runs with fewer k-points give the states these energies in meV per Ce, by the share of Ce–Ce pairs that are opposed: this order (1/3 at 4.16 Å), −51; 2/3 at 4.16 Å, −41; all at 4.16 Å, −1.5; parallel (0.7 μB on Ce), 0. With each relaxed and with the full k-points, this state lies 56 meV per Ce below parallel spins. The list leaves out the state without moments, which lies at +39.", "In our runs on such 4f spins, the parallel order and the best opposed one mostly lie within a few meV, so a difference this large probably comes from another filling of the 4f orbitals. It isn't counted as a coupling of the spins, and the order is in doubt.", "Band gap (vdW-DF2): none, so it is a metal. The density of states at the Fermi level, averaged over about 0.1 eV, is 0.60 per eV per atom."], "on_the_method": {"caveats": ["In our runs on such 4f spins, the parallel order and the best opposed one mostly lie within a few meV, so a difference this large probably comes from another filling of the 4f orbitals. It isn't counted as a coupling of the spins, and the order is in doubt."]}}, "run_times": {"this_calculation": ["VASP, vdW-DF2 single point, 9 runs: from 18 s (7 atoms, 432 k-points, spin-polarised, light settings) to 2.2 min (14 atoms, 294 k-points, spin-polarised) on 16 vCPUs, summing to 8.2 min.", "The learned potential PET-OMat, finite-difference Hessian to precondition DFT's relaxation, 3 runs: from 10 s (7 atoms) to 10 s (14 atoms) on 4 vCPUs (AMD EPYC), summing to 30 s.", "VASP, vdW-DF2 relaxation, 3 runs (spin-polarised): from 67 s (7 atoms, 256 k-points, 4 steps) to 4.5 min (14 atoms, 128 k-points, 3 steps) on 16 vCPUs (AMD EPYC), summing to 7.3 min.", "VASP, vdW-DF2 single point with band energies (14 atoms, 294 k-points, bands at 108 k-points, spin-polarised): 3.2 min on 16 vCPUs (AMD EPYC).", "Together these used 5.0 vCPU-hours."]}}